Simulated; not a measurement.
{"formula": "TlC6OF5", "space_group": "P-1", "property": "band gap under pressure", "method": {"name": "r²SCAN+rVV10, from cells of slightly less and more volume with the shape and atoms relaxed, at 0 K", "program": "dft", "known_error": "In our tests of r²SCAN on nine mostly stiff crystals without moments, the gap's dE/d ln V was on average 1.0 eV from the measured one and its dE/dP 7 meV per GPa, though a soft crystal's error per GPa can be many times that."}, "notes": ["Its molecules, chains or layers are only weakly bound to one another, so the modulus, and any slope per GPa, is rough.", "The slopes leave out spin–orbit coupling, which can change them.", "The remaining notes are on the crystal's structure and ground state.", "The gap in r²SCAN+rVV10 is typically 20 to 30% too narrow, by our tests."], "caution": "Some of these results are doubtful; see the notes after them.", "values": {"gap_slope_with_pressure_meV_per_GPa": -10.6, "gap_slope_with_log_volume_eV": 0.18, "least_direct_gap_slope_with_log_volume_eV": -0.22, "hydrostatic_bulk_modulus_GPa": 16.7}, "structure": {"cell": {"a": 4.161, "b": 8.913, "c": 9.683, "alpha": 109.17, "beta": 102.21, "gamma": 88.6}, "sites": [["Tl", "2i", 0.1975, 0.344, 0.3215], ["C", "2i", 0.0097, 0.8825, 0.3057], ["C", "2i", 0.0241, 0.2258, 0.6232], ["C", "2i", 0.2023, 0.1278, 0.8288], ["C", "2i", 0.2679, 0.3501, 0.6801], ["C", "2i", 0.4462, 0.2485, 0.8895], ["C", "2i", 0.4768, 0.3555, 0.8164], ["O", "2i", 0.2927, 0.454, 0.6127], ["F", "2i", 0.1715, 0.0232, 0.8979], ["F", "2i", 0.1918, 0.7869, 0.5063], ["F", "2i", 0.252, 0.9959, 0.3648], ["F", "2i", 0.2789, 0.5309, 0.1214], ["F", "2i", 0.3446, 0.7394, 0.9811]], "relaxed_in": "r²SCAN+rVV10", "starting_structure": "a measured one from the Crystallography Open Database"}, "ground_state": {"method": "r²SCAN+rVV10", "program": "dft", "energy_above_hull_meV_per_atom": 357, "band_gap_eV": 2.74, "band_gap_with_spin_orbit_eV": 2.67, "magnetic_order": "none"}, "notes_on_the_results": {"notes": ["With 2% less and more volume (steps of 0.02 in ln V), and the shape and atoms relaxed, the pressure changes by +0.37 and −0.30 GPa, which is a bulk modulus of 16.7 GPa. Each 1% of volume changes a by 0.22%, b by 0.36% and c by 0.31%, and the angles too.", "The r²SCAN+rVV10 gap changes by −3 meV when squeezed and by +4 meV when stretched, so dE/d ln V is 0.18 eV and dE/dP is −10.6 meV per GPa.", "The least direct gap changes by +4 meV when squeezed and by −4 meV when stretched, so its dE/d ln V is −0.22 eV and its dE/dP is 13.2 meV per GPa.", "A slope of under 1 eV in the volume is within the method's error, so even its sign is unsure.", "The remaining notes are on the crystal's structure and ground state.", "Its volume ends 5% smaller than in the measured structure from which it began. The calculation leaves out thermal and zero-point expansion."]}, "run_times": {"this_property": ["r²SCAN+rVV10 relaxation in a fixed cell, 11 runs (26 atoms, 128 k-points): from 19 s (2 steps) to 47 s (6 steps) on 16 vCPUs (AMD EPYC), summing to 6.2 min.", "r²SCAN+rVV10 single point with band energies, 3 runs (26 atoms, 36 k-points, bands at 88 k-points): 11 to 12 s each on 16 vCPUs (AMD EPYC), summing to 34 s.", "Together these used 1.8 vCPU-hours."]}}